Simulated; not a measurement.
{"formula": "Ni9Sn2Ge", "space_group": "P4/mmm", "property": "electric field gradients and quadrupole couplings", "method": {"name": "r²SCAN", "program": "our DFT code", "known_error": "In our tests on 74 crystals, none a known magnet or with a U, 83 quadrupole couplings lay typically 10% from the measured ones, but small ones can be far off, and in four salts with nearly degenerate d orbitals Fe's Mössbauer splittings were mostly 1.6 to 3 times too large."}, "notes": ["The gradients are for atoms at rest. Vzz is the tensor's principal value of largest size. A coupling is the size of eQVzz/h, for the isotope's tabulated quadrupole moment Q (Stone, IAEA, INDC(NDS)-0833, 2021). A site's number counts its element's sites in the structure's order.", "Spin–orbit coupling is left out, which can move the gradients at and beside Sn. In our tests it moved some heavy elements' by next to nothing, and Bi's in Bi₂Se₃ by over half.", "The gradient at Ni1, Ni2, Ni3 and Ni4 is less sure than the known error says. In our repeats of gradients over 0.3 × 10²¹ V/m² that passed our other checks, our DFT code's and VASP's sizes differed by over a quarter at 17 of 48 sites of Ni and 12 of 44 of Ir, against 4% of all others.", "The gradients are those of the magnetic state, whose order, uneven filling of the orbitals or slight distortion can give a site a gradient or an asymmetry that the structure's symmetry forbids. Where it makes a site's atoms differ, the largest is given. An NQR line leaves out the hyperfine field of that order, which would split it."], "caution": "Some of these results are doubtful; see the notes after them.", "structure": {"cell": {"a": 3.646, "c": 10.867}, "sites": [["Ni", "1a", 0, 0, 0], ["Ni", "2e", 0, 0.5, 0.5], ["Ni", "2g", 0, 0, 0.328], ["Ni", "4i", 0, 0.5, 0.1549], ["Sn", "2h", 0.5, 0.5, 0.3286], ["Ge", "1c", 0.5, 0.5, 0]], "relaxed_in": "r²SCAN", "starting_structure": "a calculated one from the Alexandria database"}, "values": {"sites": {"Ni1": {"Vzz_1e21_V_per_m2": -4.77, "asymmetry": 0.0, "isotope": "61Ni", "quadrupole_coupling_size_MHz": 18.7, "highest_NQR_line_MHz": 9.34}, "Ni2": {"Vzz_1e21_V_per_m2": -4.09, "asymmetry": 0.05, "isotope": "61Ni", "quadrupole_coupling_size_MHz": 16.0, "highest_NQR_line_MHz": 8.02}, "Ni3": {"Vzz_1e21_V_per_m2": -3.96, "asymmetry": 0.0, "isotope": "61Ni", "quadrupole_coupling_size_MHz": 15.5, "highest_NQR_line_MHz": 7.76}, "Ni4": {"Vzz_1e21_V_per_m2": -4.29, "asymmetry": 0.0, "isotope": "61Ni", "quadrupole_coupling_size_MHz": 16.8, "highest_NQR_line_MHz": 8.41}, "Sn": {"Vzz_1e21_V_per_m2": 1.02, "asymmetry": 0.0}, "Ge": {"Vzz_1e21_V_per_m2": -1.1, "asymmetry": 0.0, "Vzz_axis": "along c", "isotope": "73Ge", "quadrupole_coupling_size_MHz": 5.22, "highest_NQR_line_MHz": 0.87}}}, "ground_state": {"method": "r²SCAN", "program": "our DFT code", "energy_above_hull_meV_per_atom": 9, "magnetic_order": "ferromagnetic", "kind_of_order_is_decided_in_this_method": false}, "notes_on_the_results": {"notes": ["By Löwdin's projections, Ge's p orbital along the axis of Vzz holds 1.04 electrons, and the two across it 1.04 each on average. These counts move charge from anions to cations, so they compare only between sites with like neighbours, and to about 0.03 electron. In our tests an imbalance of under 0.2 electron followed the gradient poorly.", "At Ni1, Ni2, Ni3, Ni4 and Sn, a coarser mesh of k-points may change the gradient by up to a quarter, or by 0.04 × 10²¹ V/m² where it is small.", "The remaining notes are on the crystal's structure and ground state.", "The magnetic order is undecided, since the lowest states are too close to rank with confidence. DFT often gives a metal weak moments that the real one lacks, so this one's may not be real."]}, "run_times": {"this_property": ["Our DFT code, r²SCAN single point with electric field gradients, 2 runs (12 atoms, spin-polarised): 65 s (588 k-points) and 2.0 min (1,296 k-points) on 16 vCPUs (AMD EPYC).", "Our DFT code, r²SCAN single point (12 atoms, 784 k-points, spin-polarised): 90 s on 16 vCPUs (AMD EPYC).", "Together these used 73 vCPU-minutes."]}}